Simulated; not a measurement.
{"formula": "Sn5TeS4", "space_group": "C2/m", "property": "Seebeck coefficient against doping and temperature", "of": {"carriers": "electrons"}, "method": {"name": "Boltzmann equation at a constant relaxation time, on HSE06's bands with spin–orbit coupling, as our own script fitted them to its levels and r²SCAN's", "program": "The DFT code and BoltzTraP2 26.3.1", "known_error": "In our tests on five undoped semimetals at 300 K, it had the wrong sign in two, and missed the measured coefficients by 8 to 79 μV/K, while it gave another, Fe₂VAl, a false gap of about 1 eV. In later tests with the DFT code on ScAs and WSi₂, whose bands overlap by over 1 eV, it had the right signs, and missed their small coefficients by up to 7 μV/K. In our tests on 16 doped crystals with gaps under 1 eV in r²SCAN, it missed 66 measured coefficients by 20 μV/K in the median, and nine in ten by under 70. Our checks add no k-points between the lines that a note describes, so a value can occasionally be off by several times what they show, above all where many bands cross near an edge, as in a supercell."}, "notes": ["Each mass is that of one parabolic band with as many electrons and the same conductivity or Seebeck coefficient. Those are of the electrons alone, and count the undoped crystal's own among them.", "The values without an axis are for grains of all orientations side by side. In so low a symmetry the axes are the conductivity's principal ones, which are found anew at each doping and temperature.", "While one sign of carrier conducts, the coefficient depends on how the relaxation time changes with energy, and not on its length. The second set of values has scattering in proportion to the density of states, which in doped crystals missed measurements by more, nearly always falling short, and sometimes had the wrong sign. Among undoped semimetals it had the measured sign in CoSi, NbP, NbAs, TaAs and ScAs, but on r²SCAN's bands not in Fe₂VAl.", "Doping only moves the Fermi level in the static crystal's bands, which is crude at 10²¹ per cm³. Phonon drag and polarons are left out, and whether the crystal can be so doped or so heated isn't calculated."], "caution": "Some of these results are doubtful; see the notes after them.", "values": {"net_doping_per_cm3": [1e+18, 1e+19, 1e+20, 1e+21], "seebeck_coefficient_microvolt_per_K": {"300 K": [-47, null, -68, -33], "600 K": [-2, -77, -130, -60], "900 K": [8, -28, -156, -82]}, "seebeck_coefficient_with_scattering_by_density_of_states_microvolt_per_K": {"300 K": [24, 27, -15, 1], "600 K": [29, 26, -13, 3], "900 K": [35, 33, 5, 0]}, "seebeck_coefficient_by_axis_microvolt_per_K": {"best conducting": {"300 K": [null, -132, -71, -35], "600 K": [5, -69, -130, -63], "900 K": [13, -21, -150, -85]}, "second": {"300 K": [null, null, -66, -27], "600 K": [16, null, -129, -49], "900 K": [28, -8, -163, null]}, "third": {"300 K": [null, null, -65, -36], "600 K": [-30, null, -130, -66], "900 K": [-21, -56, -156, null]}}, "conductivity_over_relaxation_time_1e18_per_ohm_m_s": {"300 K": [null, null, 15, 95], "600 K": [3.8, 4.1, 14, 90], "900 K": [7.6, 7.5, 14, 84]}, "conductivity_over_relaxation_time_by_axis_1e18_per_ohm_m_s": {"best conducting": {"300 K": [null, 2.8, 17, 97], "600 K": [4.3, 4.5, 16, 94], "900 K": [8.4, 8.4, 15, 87]}, "second": {"300 K": [null, null, 16, 96], "600 K": [3.7, 3.9, 15, 90], "900 K": [7.4, 7.3, 14, 82]}, "third": {"300 K": [null, null, 13, 90], "600 K": [3.5, 3.8, 13, 87], "900 K": [6.8, 7.0, 13, 81]}}, "undoped_seebeck_coefficient_microvolt_per_K": {"300 K": -15, "600 K": 7, "900 K": 11}, "undoped_seebeck_coefficient_with_scattering_by_density_of_states_microvolt_per_K": {"300 K": 20, "600 K": 29, "900 K": 36}, "undoped_seebeck_coefficient_by_axis_microvolt_per_K": {"best conducting": {"300 K": null, "600 K": 14, "900 K": 17}, "second": {"300 K": null, "600 K": 26, "900 K": 31}, "third": {"300 K": null, "600 K": -21, "900 K": -17}}, "undoped_conductivity_over_relaxation_time_1e18_per_ohm_m_s": {"300 K": null, "600 K": 3.8, "900 K": 7.6}, "undoped_conductivity_over_relaxation_time_by_axis_1e18_per_ohm_m_s": {"best conducting": {"300 K": null, "600 K": 4.4, "900 K": 8.4}, "second": {"300 K": null, "600 K": 3.7, "900 K": 7.4}, "third": {"300 K": null, "600 K": 3.5, "900 K": 6.8}}, "undoped_carriers_of_each_sign_per_cm3": {"300 K": 2.2e+18, "600 K": 8.8e+18, "900 K": 2.1e+19}, "fermi_level_above_the_conduction_band_bottom_eV": {"300 K": [-0.02, 0.02, 0.15, 0.44], "600 K": [-0.04, -0.01, 0.13, 0.42], "900 K": [-0.06, -0.04, 0.09, 0.4]}, "conductivity_mass_in_electron_masses": {"300 K": [null, null, 0.18, 0.3], "600 K": [0.16, 0.16, 0.2, 0.31], "900 K": [0.2, 0.2, 0.22, 0.34]}, "seebeck_mass_in_electron_masses": {"300 K": [0.35, null, 0.5, 1.1], "600 K": [0.44, 0.45, 0.57, 1.0], "900 K": [0.57, 0.57, 0.65, 0.95]}, "highest_power_factor_over_relaxation_time_1e10_W_per_m_K2_s": {"300 K": null, "600 K": 34, "900 K": 61}, "doping_at_that_power_factor_per_cm3": {"300 K": null, "600 K": 6e+20, "900 K": 6e+20}, "seebeck_coefficient_at_that_power_factor_microvolt_per_K": {"300 K": null, "600 K": -73, "900 K": -106}, "with_a_coefficient_of_at_least_100_microvolt_per_K": {"highest_power_factor_over_relaxation_time_1e10_W_per_m_K2_s": {"300 K": null, "600 K": 30}, "doping_at_that_power_factor_per_cm3": {"300 K": null, "600 K": 2e+20}, "seebeck_coefficient_at_that_power_factor_microvolt_per_K": {"300 K": null, "600 K": -101}}, "overlap_of_these_bands_eV": 0.04}, "structure": {"cell": {"a": 13.738, "b": 4.16, "c": 10.277, "beta": 119.19}, "sites": [["Sn", "2a", 0, 0, 0], ["Sn", "4i", 0.2042, 0, 0.813], ["Sn", "4i", 0.3915, 0, 0.6186], ["Te", "2c", 0, 0, 0.5], ["S", "4i", 0.2033, 0, 0.2788], ["S", "4i", 0.4175, 0, 0.1174]], "relaxed_in": "r²SCAN+rVV10", "starting_structure": "a calculated one from the Alexandria database"}, "ground_state": {"method": "r²SCAN+rVV10", "program": "dft", "energy_above_hull_meV_per_atom": 90, "magnetic_order": "none"}, "notes_on_the_results": {"notes": ["The bands are r²SCAN's, corrected by a fit to HSE06's own levels at 53 k-points. Near the edges the fit misses a point that is left out of it by about 9 meV, on average.", "The bands have an overlap of 0.04 eV, against next to no gap or overlap in r²SCAN with spin–orbit coupling. A narrow gap or an overlap can change much with the method, and these results with it. HSE06 was made self-consistent on a thin k-mesh, which can widen a narrow gap by about 0.05 eV.", "Within 0.3 eV of their bottom, the conduction bands have minima at a point near k = (0.39, 0.51, −0.44) (2 valleys), at the zone-boundary point k = (0, 0, 0.5) (one valley, 0.07 eV higher) and at a point near k = (0.99, 0.03, −0.5) (one valley, 0.07 eV higher). Here k is in the reciprocal axes of the conventional cell. Valleys with a barrier of under 15 meV between them count as one. Where two bands cross, the interpolation can make the crossing look like a valley.", "The sums count the calculated bands' states within 1.2 eV of the band edges, with BoltzTraP2's limit on the Fermi function's argument (fd._FD_XMAX) set to 60. For the second set, our script finds the mean squared velocity at each energy in bins of 0.005 meV, on up to eight randomly shifted k-meshes.", "BoltzTraP2 interpolated the bands from 2,991 k-points that symmetry leaves distinct, and misses further points near the edges by about 1 meV. The crystal's lattice planes lie up to 9.0 Å apart, so each k-point near a band edge was put on a line of 12 across the zone, at right angles to those planes. As a check, the sums were repeated with lines of half as many, and with a Fourier series that is smoother from one line to the next, and on a coarser mesh of the interpolated bands, each time with other random shifts. That changes the given tables of Seebeck coefficients and conductivities by 5% or less, with a coefficient's size taken as at least 86 μV/K and at most 500. Any that it changes by over 5%, or doesn't give, is null, as is an axis's coefficient wherever its conductivity is. So is any mass or power factor that rests on one, or itself changes by over 10%, or whose best doping isn't settled.", "If the real crystal has a gap, even HSE06 may leave it too narrow or closed, since the structure was relaxed without one, which can move the bonds that set it.", "The undoped crystal's own electrons and holes change the coefficient by 10 μV/K or more up to 10¹⁹ per cm³ at 300 K, up to 10¹⁹ at 600 K and up to 10²⁰ at 900 K, and the second set's often at heavier doping and lower temperature too. Those values, of which some even have their sign reversed, hang on the overlap, and on giving electrons and holes the same relaxation time.", "The undoped values hang on the overlap, and the coefficient above all on the assumption that electrons and holes have the same relaxation time. At 300 K the two sets disagree even in its sign, so the bands alone don't settle it.", "The highest power factor is sought among the dopings of 10¹⁷ to 10²¹ per cm³ that give the coefficient the carriers' own sign, and leave the Fermi level within 0.5 eV of the overlap. At 600 K its coefficient is under 100 μV/K in size, so the carriers' own conduction of heat would leave a poor thermoelectric.", "The remaining notes are on the crystal's structure and ground state.", "The ground state's bands, in r²SCAN+rVV10, touch or overlap only slightly, and that functional can close a real gap."]}, "run_times": {"this_property": ["r²SCAN single point, 2 runs (10 atoms): 6 s (36 k-points) and 19 s (144 k-points) on 4 vCPUs (Intel Xeon).", "r²SCAN single point with band energies (10 atoms, 108 k-points, bands at 157 k-points): 21 s on 16 vCPUs (Intel Xeon).", "r²SCAN single point with band energies, 2 runs (10 atoms, 108 k-points): 20 s (bands at 39 k-points) and 32 s (bands at 40 k-points) on 4 vCPUs (Intel Xeon).", "r²SCAN+SOC single point with band energies, 11 runs (10 atoms, 108 k-points): from 17 s (bands at 11 k-points) to 54 s (bands at 90 k-points) on 16 vCPUs (Intel Xeon), summing to 6.8 min.", "Gaussian-process model of a hybrid's correction to the bands, 4 runs: 1 s each on 4 vCPUs (Intel Xeon), summing to 4 s.", "HSE06+SOC single point with band energies, 3 runs (10 atoms, 24 k-points, light settings): from 2.6 min to 3.9 min (both of those: bands at 12 k-points) on 16 vCPUs (Intel Xeon), summing to 9.9 min.", "r²SCAN+SOC single point with band energies, 18 runs (10 atoms, 108 k-points): from 28 s (bands at 128 k-points) to 1.7 min (bands at 129 k-points) on 16 vCPUs (Intel Xeon), summing to 20 min.", "BoltzTraP2, band interpolation and Boltzmann transport, 3 runs (10 atoms, 6 bands): from 1.7 min (2,345 irreducible k-points) to 3.6 min (2,991 irreducible k-points) on 16 vCPUs (AMD EPYC), summing to 8.8 min.", "BoltzTraP2, band interpolation and Boltzmann transport (10 atoms, 6 bands, 2,991 irreducible k-points): 68 s on 4 vCPUs (AMD EPYC).", "BoltzTraP2, band interpolation and search for valleys (10 atoms, 6 bands, 685 irreducible k-points): 40 s on 4 vCPUs (AMD EPYC).", "Together these used 12 vCPU-hours."]}}